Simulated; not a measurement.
{"formula": "Ba2Co(BO3)2", "space_group": "C2/m", "property": "effective masses", "method": {"name": "r²SCAN+U without spin–orbit coupling or phonons, as the bare bands' conductivity masses, averaged over each edge's carriers at 300 K", "program": "The DFT code and BoltzTraP2 26.3.1"}, "notes": ["A carrier's mass is the harmonic mean over directions.", "The distance to the next band is the least at one k-point, among the states within 0.1 eV of the edge.", "The masses are averaged over magnetic domains.", "The moments are held in their order, which a real crystal may have lost at 300 K. Another order, even of nearly the same energy, can halve or double a heavy mass.", "Values are capped at 50 mₑ. A heavier mass is only rough, and the interpolation's noise can make it far too light.", "These masses can depend strongly on the U, and with the same U two codes differed by a quarter in one of our tests. Real carriers in such a crystal may hop as small polarons, which are left out.", "The remaining notes are on the crystal's structure and ground state.", "In our tests on oxides, the gap in r²SCAN with a U missed measured ones by 0.5 eV on average, and was about as often too wide as too narrow.", "r²SCAN+U can choose the wrong magnetic order, or give one to a crystal that really has none."], "caution": "Some of these results are doubtful; see the notes after them.", "values": {"electron_mass_mₑ": "over 50", "electron_masses_by_direction_mₑ": {"along b": "over 50", "at 3° from a": "over 50", "at 3° from the normal to the ab plane": "over 50"}, "electron_density_of_states_mass_mₑ": 30, "effective_density_of_conduction_states_at_300_K_per_cm3": 4.1e+21, "distance_to_the_next_conduction_band_of_its_spin_eV": 0.94, "hole_mass_mₑ": 5.1, "hole_masses_by_direction_mₑ": {"along b": 2.3, "at 13° from a": 7.5, "at 13° from the normal to the ab plane": 35}, "hole_density_of_states_mass_mₑ": 7.8, "effective_density_of_valence_states_at_300_K_per_cm3": 5.4e+20, "distance_to_the_next_valence_band_of_its_spin_eV": 0.22}, "structure": {"cell": {"a": 9.435, "b": 5.296, "c": 6.264, "beta": 117.88}, "sites": [["Ba", "4i", 0.2165, 0, 0.6753], ["Co", "2a", 0, 0, 0], ["B", "4i", 0.4236, 0, 0.23], ["O", "4i", 0.269, 0, 0.1992], ["O", "8j", 0.0024, 0.2739, 0.2449]], "relaxed_in": "r²SCAN+U (U = 2.3 eV on Co)", "starting_structure": "a calculated one from the Open Quantum Materials Database"}, "ground_state": {"method": "r²SCAN+U", "program": "dft", "energy_above_hull_meV_per_atom": 0, "magnetic_order": "antiferromagnetic"}, "notes_on_the_results": {"notes": ["Electrons: 240 mₑ along b, 260 at 3° from a and 630 at 3° from the normal to the ab plane, with a harmonic mean of 310. Their density-of-states mass, with all bands and valleys, is 30.1 mₑ. At the edge's own wavevector, the next band of its spin lies 1.12 eV higher. Among the states within 0.1 eV of the edge, that vertical distance falls to about 0.94 eV.", "The magnetic cell is twice as large as the crystal's primitive cell. That folds the bands, so the next band can be the same one, brought from another wavevector."], "on_the_method": {"known_error": "We have no test on magnets or on bands as narrow as its electrons' and holes', whose masses depend strongly on the functional and the U, and whose real carriers often hop as small polarons."}}, "run_times": {"this_property": ["r²SCAN+U single point with band energies, 6 runs (22 atoms, 144 k-points, spin-polarised): from 22 s (bands at 2 k-points) to 82 s (bands at 320 k-points) on 16 vCPUs (AMD EPYC), summing to 5.5 min.", "BoltzTraP2, band interpolation and Boltzmann transport (22 atoms, 6 bands, 442 irreducible k-points): 7 s on 4 vCPUs (Intel Xeon).", "Together these used 89 vCPU-minutes."]}}